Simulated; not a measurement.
{"formula": "Mg7Ag", "space_group": "Fm-3m", "property": "relaxed structure and formation energy", "method": {"name": "r²SCAN", "program": "dft", "known_error": "On alloys and other crystals with few anions or none in our tests, it missed measured formation enthalpies by 0.05 eV per atom and volumes by 1.5% on average. Its competing phases and elements may have used any of our builds. Put on one zero, their energies agreed within 0.13 meV per atom in nine of ten, but about one magnetic run in fifty ended in another state."}, "notes": ["A learned potential took the relaxation's first steps, and DFT finished it. No distortion of lower symmetry was looked for, except any that an order of spins or orbitals brings, so the crystal may be unstable against one.", "The hull is built from a list of measured and predicted phases of these elements, in the same method. Most of those were relaxed by a learned potential and then loosely by DFT, which in a few left the potential's cell as it was.", "In our tests the cohesive energies of 22 transition metals missed by 0.4 eV per atom on average, and a compound carries its elements' errors in proportion.", "The states at the Fermi level are averaged over about 0.1 eV.", "A label such as Mg1 counts that element's sites, in the structure's order.", "The formation energy is relative to hcp Mg and fcc Ag."], "structure": {"cell": {"a": 8.802}, "sites": [["Mg", "4a", 0, 0, 0], ["Mg", "24d", 0, 0.25, 0.25], ["Ag", "4b", 0.5, 0.5, 0.5]], "relaxed_in": "r²SCAN", "before_relaxation": {"source": "a calculated one from the Alexandria database", "space_group": "Fm-3m", "cell": {"a": 8.876}, "sites": [["Mg", "4a", 0, 0, 0], ["Mg", "24d", 0, 0.25, 0.25], ["Ag", "4b", 0.5, 0.5, 0.5]]}}, "values": {"formation_energy_eV_per_atom": -0.007, "energy_above_hull_meV_per_atom": 62, "cohesive_energy_eV_per_atom": 1.86, "band_gap_eV": 0.0, "states_at_fermi_level_per_eV_per_atom": 0.46, "unenhanced_sommerfeld_coefficient_mJ_per_K2_per_mol_of_atoms": 1.09, "density_g_per_cm3": 2.71, "volume_Å3_per_atom": 21.31, "magnetic_order": "none", "dimensions_of_bonding": 3, "is_polar": false, "nearest_neighbours_Å": {"Mg–Ag": 3.11, "Mg–Mg": 3.11}, "neighbours": {"Mg1": "12 Mg at 3.11 Å [cuboctahedron]", "Mg2": "10 Mg at 3.11 Å and 2 Ag at 3.11 Å [cuboctahedron]", "Ag": "12 Mg at 3.11 Å [cuboctahedron]"}, "lowest_mixture_of_other_formulas": [{"formula": "Mg26Ag7", "space_group": "Fm-3", "share_of_atoms": 0.589, "formation_energy_eV_per_atom": -0.117, "structure_is_from": "the Materials Project"}, {"formula": "Mg", "share_of_atoms": 0.411}], "energy_above_that_mixture_meV_per_atom": 62}, "notes_on_the_results": {"notes": ["Another structure of this formula, one from Alexandria in space group I4/mmm, lies 14 meV per atom below the crystal. That structure has a formation energy of −0.021 eV per atom and 21.2 Å³ per atom, and is listed with 8 atoms in its primitive cell. On its own mesh of k-points, that structure's gap is zero in r²SCAN.", "No moments survive from a start with parallel spins. The first, coarse run had moments, which died in the relaxation."]}, "run_times": {"relaxation_and_ground_state": ["The learned potential PET-MAD, first guess at the structure, which DFT may not use (8 atoms): 8 s on 4 vCPUs (AMD EPYC).", "r²SCAN single point, 4 runs (8 atoms): from 4 s (6×6×6 k-mesh, light settings) to 8 s (4×4×4 k-mesh, spin-polarised) on 4 vCPUs (AMD EPYC), summing to 23 s.", "r²SCAN relaxation, 2 runs (8 atoms, 6×6×6 k-mesh, spin-polarised, 4 steps): 10 to 13 s each on 4 vCPUs (AMD EPYC).", "r²SCAN single point with band energies (8 atoms, 7×7×7 k-mesh, bands at 68 k-points): 7 s on 4 vCPUs (AMD EPYC).", "Together these used 4.1 vCPU-minutes."]}}